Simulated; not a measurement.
{"formula": "Cu3AsS4", "space_group": "Pmn2_1", "property": "surface energy and band edges", "of": {"face": "(1 0 0)", "terminations": ["CuAsS2, with Cu2S2 at 1.84 Å beneath it as cut", "Cu2S2, with CuAsS2 at 1.84 Å beneath it as cut"]}, "method": {"name": "r²SCAN on a slab, with HSE06 for the band edges that are marked so", "program": "dft", "known_error": "In our tests on ten faces, ionisation energies were on average 0.4 eV off in HSE06 and 0.8 in r²SCAN, and up to 1.1 and 1.7 too low (MgO), and seven faces' affinities 0.3 and 0.4 eV off on average, and up to 0.9 and 1.2; the surface energy is untested."}, "notes": ["The band edges given are the crystal's own.", "Broken As–S bonds may be left dangling, and a face that rebonds can have a far lower energy and other band edges.", "The surface stress is rough: in our test on one face of a metal, it went from 0.8 to 1.9 N/m with the mesh and the thickness.", "The cut breaks 7.6 Cu–S (2.27 to 2.31 Å) and 2.5 As–S (2.26 Å) bonds per nm², for the two new faces together.", "The slab's two sides differ, so its energy and stress are their means, and any pair of numbers is in the order of the terminations.", "The slab is bare and stoichiometric. A learned potential (PET-OMat) chose its cut and starting positions, from which r²SCAN relaxed it, with its middle held. A reconstruction may have been missed.", "The remaining notes are on the crystal's structure and ground state.", "r²SCAN puts Cu's and Ag's filled d levels too high, so such a compound's gap is typically 0.6 to 1.1 eV too narrow, and can close."], "caution": "Some of these results are doubtful; see the notes after them.", "structure": {"cell": {"a": 7.373, "b": 6.407, "c": 6.127}, "sites": [["Cu", "2a", 0, 0.1595, 0], ["Cu", "4b", 0.2494, 0.3285, 0.5047], ["As", "2a", 0, 0.83, 0.498], ["S", "2a", 0, 0.1575, 0.3719], ["S", "2a", 0, 0.8268, 0.8646], ["S", "4b", 0.2489, 0.6626, 0.3747]], "relaxed_in": "r²SCAN", "starting_structure": "a measured one from the Crystallography Open Database", "slab": {"atoms": 48, "thickness_A": 22.1, "surface_cell": {"a": 6.13, "b": 6.41, "gamma": 90.0}}}, "values": {"mean_surface_energy_J_per_m2": 0.33, "ionisation_energy_eV": [5.58, 5.73], "electron_affinity_eV": [5.41, 5.57], "ionisation_energy_hse06_eV": [6.02, 6.19], "electron_affinity_hse06_eV": [5.08, 5.25], "work_function_eV": [5.61, 5.77], "mean_tensile_surface_stress_averaged_over_directions_N_per_m": 0.6, "outer_atoms_move_out_from_slab_middle_A": [{"Cu": -0.52, "As": 0.14, "S": 0.06}, {"Cu": {"least": -0.62, "greatest": -0.45}, "S": {"least": -0.13, "greatest": 0.24}}]}, "ground_state": {"method": "r²SCAN", "program": "dft", "energy_above_hull_meV_per_atom": 24, "magnetic_order": "none"}, "notes_on_the_results": {"notes": ["The slab has no gap, because its faces have states of their own or charge passes between them. Moments or a larger reconstruction could open a gap and lower the energy.", "HSE06 was run on a mesh that is coarse for a slab with no gap, so its band edges are less sure."]}, "run_times": {"this_property": ["The learned potential PET-OMat, first guess at the structure, which DFT may not use (16 atoms): 8 s on 4 vCPUs (AMD EPYC).", "The learned potential PET-OMat, screening and relaxations of candidate slabs, 3 runs (at most 128 atoms): from 48 s (1 face) to 8.1 min (13 faces) on 16 vCPUs (AMD EPYC), summing to 9.9 min.", "r²SCAN relaxation in a fixed cell, 10 runs (cell with vacuum): from 25 s (32 atoms, 12 k-points, 4 steps) to 1.9 min (48 atoms, 36 k-points, 5 steps) on 16 vCPUs (AMD EPYC), summing to 10 min.", "r²SCAN single point, 13 runs: from 18 s (48 atoms, 6 k-points, cell with vacuum) to 4.3 min (48 atoms, 72 k-points, cell with vacuum) on 16 vCPUs, summing to 20 min.", "r²SCAN single point, 6 runs: from 26 s (16 atoms, 105 k-points) to 71 s (32 atoms, 20 k-points, cell with vacuum) on 4 vCPUs (AMD EPYC), summing to 4.2 min.", "r²SCAN single point with band energies, 2 runs (cell with vacuum): 71 s (48 atoms, 20 k-points, bands at 16 k-points) and 2.3 min (80 atoms, 15 k-points, bands at 14 k-points) on 16 vCPUs (AMD EPYC).", "r²SCAN single point with band energies, 2 runs (16 atoms, bands at 1 k-point): 18 s (64 k-points) and 27 s (54 k-points) on 4 vCPUs.", "HSE06 single point with band energies, 2 runs (16 atoms, 54 k-points): 46 s (bands at 2 k-points) and 66 s (bands at 4 k-points) on 16 vCPUs.", "HSE06 single point, 5 runs: from 1.9 min (16 atoms, 54 k-points) to 4.5 h (48 atoms, 6 k-points, cell with vacuum) on 16 vCPUs, summing to 5.4 h.", "Together these used 99 vCPU-hours.", "These runs were for 4 cuts of its faces together."]}}